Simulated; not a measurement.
{"material": "amorphous SiO₂/largely crystalline HfO₂ with an oxide layer of 50% Ce and 50% Sn", "family": "dipole layers between amorphous silica and largely crystalline hafnia", "design": {"dopant": "Sn", "codopant": "Ce", "share": 50}, "added_cations_1e14_per_cm2": {"Ce": 3.63, "Sn": 3.63}, "method": "Learned potentials made this structure. NEP89 quenched the two films, and PET-MAD relaxed them, and then, with every mass set to 25 u, melted the middle of the stack at 5000 K, held it at 3200 K for 4.5 ps, cooled it to 1400 K in 9 ps and then to 100 K, and relaxed it. r²SCAN at 500 eV (PAW, Γ point, dipole correction) then relaxed it for up to 12 steps, towards 0.12 eV/Å. Atoms tagged 0 stayed where the potentials put them, and those tagged 2 moved as one body. The undoped stacks' and crystalline oxides' values were calculated beforehand in the DFT code, with the same PAW files. A threshold shift is the vacuum step of a blank, which is the same stack with a layer of HfO₂, less this stack's.", "check_against_measurements": "This method missed its check: for six elements, differences between mean shifts were 0.32 V off, where 0.25 was allowed and predicting no change gives 0.44. That supports a large change's direction, and not its size. The other quantities are unchecked. No measured shift was compared for Ce. No measured shift was compared for Sn.", "limits": "There is no silicon channel, gate metal or fixed charge, and the layer was put at the interface by hand. The potentials have no explicit long-range electrostatics. PET-MAD's energies favour large dipoles more than r²SCAN's do, so it probably exaggerates differences between layers. The slab's free faces can set its gap. The melt's height is fixed by an assumed volume for each oxide, which the added thickness mostly repeats.", "note": "This is one small glass. Its step scatters from glass to glass by 0.6 to 1.2 V, depending on the layer, so only the mean of many is a prediction. A state's shares are as the DFT code divides it among the atoms, and another division would give other shares.", "zero_of_the_shifts": "The blank only adds HfO₂ to HfO₂, which should shift nothing, yet its vacuum step lies 0.26 ± 0.05 V from that of the stack with no layer, for an unknown cause. So the zero of these shifts is unsure by about that much, and those from the blank were mostly more negative than the measured ones.", "threshold_shift_of_all_cells_V": {"mean": -0.331, "standard_error": 0.055, "cells": 119, "mean_from_the_stack_with_no_layer": -0.073}, "r2SCAN": {"vacuum_step_hafnia_less_silica_eV": -1.438, "slab_gap_eV": 1.382, "highest_filled_state_shares": {"Si": 0.0, "O": 0.93, "Hf": 0.04, "Sn": 0.01, "Ce": 0.02}, "lowest_empty_state_shares": {"Si": 0.0, "O": 0.03, "Hf": 0.0, "Sn": 0.0, "Ce": 0.96}, "threshold_shift_V": 0.045, "largest_force_left_eV_per_angstrom": 0.083, "dopants": {"Ce": {"effective_coordination_number": 6.12, "oxygen_bond_angstrom": 2.285, "share_of_its_oxygens_on_Si": 0.5, "share_of_its_oxygens_on_Hf": 0.62}, "Sn": {"effective_coordination_number": 4.85, "oxygen_bond_angstrom": 2.001, "share_of_its_oxygens_on_Si": 0.28, "share_of_its_oxygens_on_Hf": 0.56}}, "Si_O_Si_bridges": 39, "oxygens_on_one_Si": 18, "O_O_bonds": 0}, "structure_from_the_learned_potentials": {"cell_angstrom": [10.5, 10.5, 29.0], "elements": "Si O O O O O O O O O Si Si O Si O O O O O Si O O Si Si Si O O Si O O O O O Si Si Si Si O O O Si O Si O O Si O Si O O O O O O O Si Si O O Si O Si Si O O Si O O O O O Si Hf Hf O Hf Hf O O O Hf O Hf O O O O O O O O O O O Hf Hf O O O O O O O O O O O Hf O O O Hf O Hf Hf O Hf O O Hf O Hf Hf O O Hf O O Hf O O Hf Hf O Hf O O O Hf O Hf O O Hf O O O Sn O Ce Ce O O O O Sn O Ce Ce O O O Sn O O Sn O O", "tags": "010010000000111110100001100110100011110101010110101010110010011000011110111212122212222222211122112221121221121212111212122211122111212111121221111111111111111111111111", "positions_angstrom": [[1.001, 0.464, 6.065], [0.765, 9.62, 9.905], [0.733, 9.462, 5.438], [10.414, 1.648, 5.723], [6.61, 6.618, 15.335], [9.079, 9.995, 8.402], [3.467, 5.588, 7.277], [7.79, 6.24, 5.077], [2.524, 7.428, 5.452], [0.857, 7.606, 7.39], [3.625, 1.691, 6.528], [9.263, 5.832, 5.66], [7.638, 2.174, 9.876], [9.026, 4.283, 13.063], [6.052, 3.951, 14.959], [5.422, 1.418, 17.856], [8.173, 6.635, 10.784], [1.061, 4.887, 7.626], [10.33, 7.743, 11.859], [0.24, 6.236, 8.02], [2.949, 3.075, 7.015], [9.174, 3.035, 7.756], [0.988, 7.881, 5.787], [6.429, 5.379, 14.309], [3.514, 2.966, 10.495], [4.939, 6.402, 5.129], [7.831, 2.153, 5.699], [9.053, 2.582, 10.599], [0.077, 6.367, 9.635], [4.55, 7.909, 7.209], [4.729, 2.2, 9.71], [6.599, 3.22, 7.756], [0.977, 0.293, 7.671], [2.572, 4.368, 7.889], [7.14, 0.445, 14.99], [10.487, 0.162, 8.998], [4.77, 1.191, 16.34], [7.362, 9.062, 10.292], [10.41, 6.859, 5.067], [4.726, 8.681, 14.123], [3.802, 6.824, 6.244], [8.86, 4.139, 9.868], [9.294, 2.764, 6.133], [5.953, 7.705, 12.002], [5.089, 1.95, 5.861], [6.855, 7.527, 10.676], [2.838, 4.033, 9.444], [7.906, 3.385, 8.734], [9.022, 2.856, 12.185], [3.947, 0.714, 7.762], [2.367, 1.916, 11.043], [9.305, 6.053, 7.284], [10.129, 1.503, 9.954], [6.349, 5.993, 7.239], [9.484, 3.956, 14.565], [2.45, 1.246, 12.55], [7.565, 9.588, 8.733], [6.233, 4.165, 5.302], [0.269, 1.577, 16.239], [6.339, 5.727, 5.632], [6.504, 0.295, 8.507], [4.989, 0.723, 9.033], [9.771, 6.446, 11.07], [2.498, 0.951, 5.617], [7.126, 8.416, 7.714], [6.422, 2.822, 6.17], [9.533, 4.225, 5.407], [6.952, 9.974, 16.311], [5.827, 7.036, 9.519], [4.064, 3.741, 11.799], [4.73, 10.189, 10.251], [5.906, 7.376, 7.944], [1.959, 2.874, 19.728], [8.901, 2.829, 19.718], [3.598, 6.689, 16.565], [8.893, 7.053, 23.504], [5.429, 8.033, 19.894], [1.889, 8.307, 21.92], [3.657, 9.414, 20.312], [1.892, 0.332, 22.115], [3.642, 9.719, 22.404], [5.392, 8.307, 21.922], [1.848, 2.866, 16.363], [0.145, 5.903, 23.928], [3.642, 3.096, 23.875], [8.892, 5.58, 22.118], [0.142, 8.343, 23.877], [5.39, 3.056, 21.918], [7.138, 3.095, 23.874], [7.141, 8.345, 23.879], [3.643, 0.656, 23.928], [5.404, 9.38, 18.39], [5.578, 6.779, 18.169], [8.816, 9.418, 18.296], [3.642, 4.468, 22.404], [0.142, 9.718, 22.406], [5.432, 4.241, 18.344], [7.193, 4.184, 20.288], [0.143, 3.094, 23.873], [7.141, 0.656, 23.933], [1.892, 3.058, 21.919], [4.082, 1.009, 12.764], [0.123, 4.191, 20.009], [3.643, 5.905, 23.931], [3.733, 6.924, 19.98], [8.891, 8.307, 21.922], [5.394, 0.331, 22.114], [3.58, 0.03, 18.621], [2.216, 7.1, 13.737], [5.391, 5.582, 22.115], [7.608, 5.114, 13.208], [7.142, 9.718, 22.408], [3.218, 8.135, 11.375], [1.894, 7.052, 23.502], [5.365, 2.833, 19.779], [10.481, 6.939, 19.944], [3.742, 5.549, 18.455], [8.891, 0.331, 22.119], [8.656, 6.681, 18.199], [5.393, 1.803, 23.502], [0.315, 4.029, 16.985], [8.892, 1.803, 23.504], [5.391, 7.053, 23.504], [7.14, 5.906, 23.928], [2.073, 1.418, 18.085], [9.219, 2.88, 16.256], [7.127, 6.887, 20.213], [0.143, 0.655, 23.929], [1.893, 1.804, 23.502], [3.804, 2.427, 16.043], [1.988, 9.249, 18.314], [1.808, 7.917, 19.846], [7.14, 4.468, 22.403], [0.144, 1.709, 19.796], [0.143, 4.468, 22.403], [3.637, 4.215, 20.288], [0.306, 6.716, 16.468], [4.949, 5.616, 13.546], [7.16, 0.133, 18.461], [1.895, 5.582, 22.112], [10.42, 5.662, 18.192], [3.638, 8.346, 23.874], [8.891, 3.057, 21.92], [7.103, 5.478, 18.701], [7.068, 1.664, 19.87], [1.576, 10.406, 12.689], [8.24, 1.544, 15.206], [8.84, 8.082, 19.852], [8.72, 1.524, 17.993], [4.191, 3.336, 13.923], [0.156, 0.166, 18.202], [7.16, 9.472, 20.244], [7.197, 10.242, 13.541], [2.595, 3.849, 18.051], [3.712, 1.642, 19.943], [1.39, 8.834, 11.556], [1.838, 6.274, 18.582], [5.549, 10.026, 12.216], [5.325, 8.162, 16.182], [2.441, 4.444, 15.156], [5.683, 1.238, 15.009], [0.162, 9.436, 20.254], [4.034, 7.23, 12.917], [9.982, 5.226, 12.128], [2.173, 2.287, 13.765], [1.92, 6.316, 15.504], [8.544, 4.08, 18.037], [3.951, 10.308, 16.531]]}, "structure_after_r2SCAN": {"cell_angstrom": [10.5, 10.5, 29.0], "elements": "Si O O O O O O O O O Si Si O Si O O O O O Si O O Si Si Si O O Si O O O O O Si Si Si Si O O O Si O Si O O Si O Si O O O O O O O Si Si O O Si O Si Si O O Si O O O O O Si Hf Hf O Hf Hf O O O Hf O Hf O O O O O O O O O O O Hf Hf O O O O O O O O O O O Hf O O O Hf O Hf Hf O Hf O O Hf O Hf Hf O O Hf O O Hf O O Hf Hf O Hf O O O Hf O Hf O O Hf O O O Sn O Ce Ce O O O O Sn O Ce Ce O O O Sn O O Sn O O", "tags": "010010000000111110100001100110100011110101010110101010110010011000011110111212122212222222211122112221121221121212111212122211122111212111121221111111111111111111111111", "positions_angstrom": [[1.001, 0.464, 6.065], [0.793, 9.612, 9.9], [0.733, 9.462, 5.438], [10.414, 1.648, 5.723], [6.996, 6.622, 15.11], [9.079, 9.995, 8.402], [3.467, 5.588, 7.277], [7.79, 6.24, 5.077], [2.524, 7.428, 5.452], [0.857, 7.606, 7.39], [3.625, 1.691, 6.528], [9.263, 5.832, 5.66], [7.682, 2.151, 9.868], [9.204, 4.244, 12.937], [6.328, 3.959, 14.869], [5.845, 1.292, 17.535], [8.293, 6.66, 10.75], [1.061, 4.887, 7.626], [10.438, 7.754, 11.871], [0.24, 6.236, 8.02], [2.949, 3.075, 7.015], [9.174, 3.035, 7.756], [0.988, 7.881, 5.787], [6.686, 5.362, 14.157], [3.547, 3.002, 10.484], [4.939, 6.402, 5.129], [7.831, 2.153, 5.699], [9.125, 2.574, 10.529], [0.165, 6.396, 9.626], [4.55, 7.909, 7.209], [4.733, 2.183, 9.712], [6.599, 3.22, 7.756], [0.977, 0.293, 7.671], [2.572, 4.368, 7.889], [7.526, 0.29, 14.703], [10.501, 0.14, 8.983], [5.164, 1.085, 16.041], [7.397, 9.066, 10.282], [10.41, 6.859, 5.067], [4.828, 8.663, 13.924], [3.802, 6.824, 6.244], [8.865, 4.145, 9.852], [9.294, 2.764, 6.133], [6.07, 7.682, 11.953], [5.089, 1.95, 5.861], [6.959, 7.512, 10.631], [2.833, 4.033, 9.44], [7.906, 3.385, 8.734], [9.188, 2.807, 12.113], [3.947, 0.714, 7.762], [2.417, 1.994, 11.133], [9.305, 6.053, 7.284], [10.193, 1.506, 9.894], [6.349, 5.993, 7.239], [9.656, 3.943, 14.437], [2.594, 1.228, 12.582], [7.565, 9.588, 8.733], [6.233, 4.165, 5.302], [0.56, 1.373, 15.989], [6.339, 5.727, 5.632], [6.504, 0.295, 8.507], [4.986, 0.71, 9.028], [9.882, 6.471, 11.056], [2.498, 0.951, 5.617], [7.126, 8.416, 7.714], [6.422, 2.822, 6.17], [9.533, 4.225, 5.407], [7.317, 9.835, 16.023], [5.893, 7.008, 9.516], [4.175, 3.861, 11.699], [4.747, 10.172, 10.254], [5.906, 7.376, 7.944], [2.322, 2.723, 19.396], [9.258, 2.659, 19.431], [3.934, 6.618, 16.292], [9.267, 6.9, 23.184], [5.782, 7.875, 19.58], [2.264, 8.154, 21.6], [4.025, 9.258, 19.991], [2.267, 0.179, 21.794], [4.016, 9.566, 22.083], [5.766, 8.154, 21.602], [2.168, 2.638, 16.016], [0.519, 5.75, 23.607], [4.016, 2.943, 23.555], [9.266, 5.427, 21.798], [0.516, 8.19, 23.556], [5.765, 2.904, 21.598], [7.512, 2.942, 23.554], [7.516, 8.192, 23.559], [4.018, 0.503, 23.608], [5.753, 9.242, 18.079], [5.935, 6.638, 17.852], [9.164, 9.253, 17.985], [4.017, 4.315, 22.083], [0.516, 9.565, 22.086], [5.801, 4.093, 18.044], [7.561, 4.033, 19.973], [0.517, 2.942, 23.552], [7.515, 0.503, 23.613], [2.267, 2.905, 21.598], [4.25, 1.125, 12.716], [0.496, 4.033, 19.697], [4.017, 5.752, 23.61], [4.09, 6.763, 19.667], [9.266, 8.154, 21.602], [5.768, 0.179, 21.794], [3.926, -0.113, 18.316], [2.412, 7.011, 13.536], [5.765, 5.429, 21.795], [7.764, 5.029, 12.988], [7.516, 9.565, 22.088], [3.292, 7.986, 11.164], [2.268, 6.899, 23.182], [5.736, 2.689, 19.477], [10.849, 6.78, 19.64], [4.096, 5.38, 18.154], [9.265, 0.178, 21.799], [9.031, 6.511, 17.915], [5.767, 1.65, 23.182], [0.677, 3.825, 16.677], [9.266, 1.65, 23.183], [5.766, 6.9, 23.184], [7.515, 5.753, 23.608], [2.43, 1.258, 17.755], [9.535, 2.718, 16.032], [7.486, 6.734, 19.906], [0.517, 0.502, 23.609], [2.268, 1.652, 23.181], [4.188, 2.316, 15.798], [2.365, 9.088, 17.993], [2.172, 7.762, 19.531], [7.515, 4.316, 22.083], [0.502, 1.546, 19.46], [0.517, 4.316, 22.082], [4.009, 4.061, 19.965], [0.596, 6.561, 16.209], [5.179, 5.622, 13.471], [7.524, -0.015, 18.176], [2.269, 5.43, 21.792], [10.776, 5.469, 17.91], [4.012, 8.193, 23.553], [9.266, 2.904, 21.6], [7.46, 5.335, 18.394], [7.43, 1.503, 19.598], [1.86, 10.302, 12.653], [8.621, 1.394, 14.879], [9.21, 7.921, 19.537], [9.05, 1.362, 17.704], [4.498, 3.35, 13.771], [0.508, -0.0, 17.866], [7.525, 9.308, 19.929], [7.504, 10.037, 13.276], [2.949, 3.697, 17.742], [4.088, 1.487, 19.616], [1.526, 8.78, 11.478], [2.193, 6.117, 18.262], [5.67, 10.038, 12.185], [5.629, 8.086, 15.93], [2.833, 4.366, 14.944], [6.065, 1.095, 14.693], [0.535, 9.269, 19.922], [4.201, 7.162, 12.704], [10.158, 5.207, 12.036], [2.287, 2.156, 13.871], [2.23, 6.207, 15.297], [8.904, 3.916, 17.754], [4.325, 10.211, 16.225]]}, "run_times": ["melt and quench of 2 cells with the learned potential PET-MAD, 64 runs (168 atoms): 2,200 to 5,643 s each on 4 vCPUs (AMD EPYC, Intel Xeon).", "r²SCAN relaxation, 127 runs (168 atoms): 482 to 7,716 s each on 16 vCPUs (AMD EPYC, Intel Xeon).", "HSE06 single point, 4 runs (168 atoms): 494 to 1,278 s each on 16 vCPUs (AMD EPYC, Intel Xeon)."]}